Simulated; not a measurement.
{"material": "amorphous Zr₉₄Nb₆ oxide", "family": "optical oxide films and glasses", "design": {"base": "Zr", "second": "Nb", "second_percent": 6, "third": null, "third_percent": 0, "fourth": null, "fourth_percent": 0}, "nominal_atomic_percent": {"Nb": 1.98, "O": 67.0, "Zr": 31.02}, "method": "One cell of this glass, which learned potentials quenched from the melt and DFT then relaxed. One cell's values scatter about the glass's. Springs kept the hot anions from pairing. So fast a quench leaves more disorder than a real glass has, and the composition may really crystallise or unmix. VASP then calculated the cells in r²SCAN+rVV10 at one k-point, without spin. A cell counts as relaxed if no force is over 0.15 eV/Å. A learned potential proposes how the ions follow a strain or a field, and directions in which it slides are pinned. That can leave one cell's modulus a fifth too high. The moduli are Voigt's averages, an upper bound. Neighbours are counted within 1.32 times the cation's usual distance to its three nearest anions, and their means are over the cations. The mean bond length averages each kind of bond's median. The formation energy is from the elements' crystals and molecules, whose runs had their own cutoff and k-meshes, with no correction. The electrons' responses are plain r²SCAN's. The spectrum is of independent electrons on a finer mesh, with the empty bands raised by HSE06's shift. Tauc's line is fitted where α is 30,000 to 200,000 per cm, and no gap is given where it ends well below the cells' lowest transitions. The index is at 633 nm, from ε∞ in a finite field, with that spectrum's dispersion.", "check_against_measurements": {"summary": "Against measurements on dense films and bulk glasses of oxides and oxynitrides, this method's mean error, and its root-mean-square error in a change, were: density 1% low and 5% (45 cases); Young's modulus 18% low and 21% (29 cases); index 1% high and 3% (34 cases); dielectric constant κ 3% low and 37% (76 cases); Tauc gap 13% low and 23% (31 cases, and 1 with no value). Over amorphous materials of all sorts, they were 1% high and 2% for 50 bond lengths, and 1% high and 13% for 53 coordination numbers. No formation energy or thermal conductivity was compared.", "properties": {"density": {"bar": "met", "least_change_taken_as_resolved": "12%"}, "Young's modulus": {"bar": "missed, with an error in a change of 21% (23% among films), against a bar of 11% and 64% for predicting no change", "least_change_taken_as_resolved": "26%"}, "refractive index": {"bar": "missed, with an error in a change of 4.1% among films, against a bar of 3.5% and 19% for predicting no change", "least_change_taken_as_resolved": "7%"}, "dielectric constant κ": {"bar": "missed, with an error in a change of 37% (45% among films), against a bar of 15% and 90% for predicting no change", "least_change_taken_as_resolved": "57%"}, "Tauc gap": {"bar": "missed, with an error in a change of 23%, against a bar of 9% and 39% for predicting no change", "least_change_taken_as_resolved": "26%"}, "mean bond length": {"bar": "missed, with an error in a change of 2.7% among films, against a bar of 2% and 22% for predicting no change", "least_change_taken_as_resolved": "4%"}, "mean coordination number": {"bar": "missed, with an error in a change of 13% (15% among films), against a bar of 10% and 69% for predicting no change", "least_change_taken_as_resolved": "17%"}}}, "known_limit": "In the comparison with measurements, five of nine films with much La or Zr had a calculated κ of 1.6 to 1.8 times the measured one, though two of LaLuO₃ had a third too little. So a rise in κ that comes from adding either may not be real.", "atoms_in_the_cell": {"Nb": 2, "O": 67, "Zr": 31}, "density_g_per_cm3": 5.361, "youngs_modulus_gpa": 128.68, "mean_coordination": 6.455, "mean_bond_length_angstrom": 2.121, "formation_energy_ev_per_atom": -3.575, "static_dielectric_constant": 23.967, "refractive_index": 2.189, "tauc_gap_ev": 4.65, "bulk_modulus_gpa": 109.428, "shear_modulus_gpa": 49.34, "electronic_dielectric_constant": 4.615, "hse06_gap_between_levels_at_gamma_ev": 4.678, "failures": [], "structure_from_the_learned_potential": {"cubic_cell_side_angstrom": 10.899, "positions_angstrom": {"Nb": [[10.399, 7.276, 5.947], [4.395, 6.444, 0.484]], "O": [[6.234, 6.128, 1.11], [9.67, 6.744, 10.136], [2.798, 6.204, 10.276], [10.691, 9.386, 0.469], [0.869, 2.225, 7.586], [8.921, 1.038, 0.243], [3.908, 3.564, 5.019], [3.919, 9.244, 8.217], [0.306, 0.352, 5.491], [4.801, 4.738, 10.062], [0.19, 4.259, 0.354], [10.861, 8.784, 7.075], [2.768, 6.993, 7.652], [2.875, 1.224, 4.324], [1.034, 10.691, 8.628], [0.604, 6.685, 1.295], [6.207, 8.521, 2.813], [1.109, 1.291, 0.002], [6.377, 10.825, 0.744], [9.964, 5.883, 7.243], [2.715, 3.869, 2.716], [8.586, 1.562, 4.033], [8.062, 8.842, 10.468], [8.59, 4.423, 8.689], [3.567, 6.285, 2.05], [9.372, 2.991, 6.05], [6.238, 3.237, 4.024], [8.67, 0.15, 6.365], [5.628, 0.734, 3.025], [8.864, 4.344, 3.241], [2.904, 0.721, 7.073], [0.502, 10.347, 2.938], [3.834, 6.465, 4.823], [7.798, 9.383, 4.729], [2.704, 3.265, 10.284], [3.513, 1.795, 1.349], [4.159, 1.109, 9.436], [8.979, 7.145, 2.169], [6.496, 5.868, 3.777], [3.244, 3.224, 7.722], [8.668, 6.597, 5.333], [1.647, 7.946, 3.281], [7.717, 2.718, 1.484], [0.965, 6.46, 5.334], [8.316, 4.871, 0.571], [7.016, 4.355, 6.322], [4.769, 5.604, 7.137], [4.681, 8.268, 0.342], [5.257, 3.558, 1.63], [2.58, 8.982, 5.836], [10.101, 8.471, 4.293], [5.973, 1.472, 6.501], [0.928, 7.955, 9.354], [1.118, 4.837, 8.591], [6.689, 2.182, 9.884], [8.516, 8.046, 7.709], [8.961, 10.436, 2.445], [6.574, 10.343, 8.356], [3.388, 9.878, 2.839], [5.295, 9.619, 6.14], [6.795, 6.493, 9.101], [0.883, 3.597, 5.466], [9.644, 2.209, 8.776], [6.396, 7.337, 6.251], [0.129, 2.141, 2.444], [9.283, 10.505, 8.908], [0.41, 4.873, 3.245]], "Zr": [[4.768, 0.17, 7.561], [4.717, 2.757, 10.705], [9.543, 10.556, 4.47], [7.693, 7.558, 3.78], [10.019, 5.306, 1.768], [0.783, 6.082, 10.137], [10.342, 3.203, 4.123], [7.383, 2.435, 5.604], [7.8, 6.008, 7.405], [2.191, 6.039, 3.619], [2.213, 1.586, 9.058], [5.341, 4.982, 5.27], [10.376, 0.637, 7.504], [9.917, 8.648, 9.254], [3.343, 5.081, 8.492], [7.251, 9.316, 6.663], [10.632, 0.382, 1.142], [7.486, 0.951, 2.256], [5.05, 9.691, 1.876], [7.537, 10.769, 10.011], [10.849, 8.374, 2.275], [4.286, 2.394, 3.201], [4.291, 7.719, 6.456], [1.717, 2.973, 1.245], [2.112, 10.16, 4.252], [2.439, 2.451, 5.986], [6.939, 4.469, 2.281], [7.695, 6.85, 10.735], [8.405, 3.048, 10.256], [10.384, 3.867, 7.652], [1.996, 8.97, 7.885]]}}, "structure_relaxed_by_dft": {"cubic_cell_side_angstrom": 10.816, "positions_angstrom": {"Nb": [[10.27, 7.257, 5.87], [4.34, 6.397, 0.39]], "O": [[6.016, 5.893, 1.218], [9.509, 6.924, 10.227], [2.678, 6.238, 10.13], [10.744, 9.318, 0.487], [0.823, 2.193, 7.597], [8.911, 1.019, 0.203], [3.853, 3.399, 5.039], [3.757, 9.071, 8.131], [0.086, 0.917, 5.287], [4.69, 4.659, 10.05], [10.73, 4.064, 0.205], [10.792, 9.125, 6.334], [2.598, 6.901, 7.462], [2.903, 1.058, 4.314], [0.672, 10.487, 8.652], [0.621, 6.477, 1.253], [6.575, 8.384, 2.347], [1.088, 1.312, 0.065], [6.196, 0.207, 0.647], [10.017, 5.874, 7.197], [3.098, 3.983, 2.595], [8.498, 1.607, 3.989], [7.981, 9.064, 10.523], [8.709, 4.517, 8.755], [3.445, 6.512, 1.934], [9.297, 2.985, 6.06], [6.216, 3.181, 4.084], [8.402, 0.36, 6.216], [5.69, 0.595, 3.099], [8.919, 4.427, 3.424], [2.629, 0.479, 7.126], [0.454, 10.173, 3.002], [3.819, 6.314, 4.783], [7.703, 9.278, 4.802], [2.647, 3.228, 10.268], [3.446, 1.782, 1.425], [4.078, 1.069, 9.402], [8.925, 7.008, 2.103], [6.466, 5.821, 3.852], [3.174, 3.07, 7.688], [8.547, 6.568, 5.417], [1.665, 7.886, 3.217], [8.234, 2.866, 1.608], [0.741, 6.356, 4.974], [8.161, 4.992, 0.616], [6.974, 4.303, 6.419], [4.677, 5.517, 7.146], [4.99, 8.141, 0.155], [5.68, 2.983, 1.632], [2.679, 8.868, 5.665], [9.805, 8.3, 4.061], [5.797, 1.514, 6.563], [0.681, 7.835, 8.89], [1.113, 4.746, 8.57], [6.756, 2.279, 9.88], [8.678, 7.989, 7.651], [8.832, 10.47, 2.432], [6.273, 10.168, 8.418], [3.504, 9.68, 2.572], [5.278, 9.552, 6.102], [6.856, 6.559, 9.255], [0.922, 3.639, 5.465], [9.462, 2.166, 8.666], [6.364, 7.33, 6.534], [0.264, 1.964, 2.498], [8.858, 10.391, 8.495], [0.669, 4.407, 2.896]], "Zr": [[4.63, 0.114, 7.46], [4.704, 2.64, 10.663], [9.44, 10.459, 4.425], [7.728, 7.509, 3.779], [9.919, 5.135, 1.761], [0.617, 6.116, 9.965], [10.31, 3.008, 4.169], [7.348, 2.339, 5.679], [7.787, 6.021, 7.54], [2.285, 5.87, 3.534], [2.105, 1.548, 9.089], [5.306, 4.838, 5.319], [10.173, 0.708, 7.349], [9.791, 8.839, 9.41], [3.222, 4.98, 8.446], [7.251, 9.285, 6.797], [10.563, 0.405, 1.23], [7.435, 1.134, 2.183], [5.219, 9.593, 1.693], [7.389, 0.179, 9.824], [10.791, 8.197, 2.224], [4.329, 2.239, 3.258], [4.255, 7.624, 6.505], [1.707, 3.04, 1.35], [2.245, 9.873, 3.999], [2.328, 2.292, 5.961], [6.952, 4.413, 2.372], [7.517, 7.086, 0.179], [8.565, 3.159, 10.293], [10.332, 3.866, 7.581], [1.848, 8.998, 7.611]]}}, "run_times": ["melt and quench on the learned potential PET-MAD-S 1.6 (with VASP's single points, to correct its pressure), 6 runs (100 atoms): 5,667 to 8,609 s each on 4 vCPUs (AMD EPYC).", "r²SCAN+rVV10 relaxation in VASP, 6 runs (100 atoms): 278 to 1,857 s each on 16 vCPUs (AMD EPYC, Intel Xeon).", "r²SCAN response to a field in VASP, 4 runs (100 atoms): 2,115 to 2,640 s each on 16 vCPUs (AMD EPYC, Intel Xeon).", "r²SCAN+rVV10 force constants in VASP, 4 runs (100 atoms): 465 to 1,065 s each on 16 vCPUs (AMD EPYC, Intel Xeon).", "r²SCAN+rVV10 elastic constants in VASP, 6 runs (100 atoms): 738 to 1,284 s each on 16 vCPUs (AMD EPYC, Intel Xeon).", "HSE06 levels in VASP, 4 runs (100 atoms): 183 to 360 s each on 16 vCPUs (AMD EPYC, Intel Xeon).", "r²SCAN optical spectrum in VASP, 4 runs (100 atoms): 673 to 1,058 s each on 16 vCPUs (AMD EPYC, Intel Xeon)."]}